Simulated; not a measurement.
{"formula": "SnO", "space_group": "P2_12_12_1", "property": "Mössbauer parameters", "of": {"nucleus": "119Sn"}, "method": {"name": "r²SCAN", "program": "dft", "known_error": "In our tests its isomer shifts missed 27 measured ones by 0.12 mm/s on average, and its splittings were typically a quarter off, and too large for tin(II)."}, "notes": ["The parameters are for atoms at rest. Velocities are for the γ ray of 23.87 keV. The splitting has the sign of eQVzz, for the excited level's tabulated quadrupole moment Q of −132 mb (Stone, IAEA, INDC(NDS)-0833, 2021). A site's number counts its element's sites in the structure's order.", "The isomer shift is against CaSnO₃ or SnO₂, from the density at the nucleus by a straight line that is fitted to the measured shifts of 27 sites. How well it ranks similar crystals hasn't been tested.", "Spin–orbit coupling is left out, which can move the gradients at and beside Sn. In our tests it moved some heavy elements' by next to nothing, and Bi's in Bi₂Se₃ by over half."], "caution": "The crystal's structure or ground state is in some doubt; see the notes after the results.", "values": {"sites": {"Sn1": {"isomer_shift_mm_per_s": 2.66, "quadrupole_splitting_mm_per_s": 2.21, "Vzz_1e21_V_per_m2": -25.8, "asymmetry": 0.45, "Vzz_axis": "at 58° to its shortest bond (to O)"}, "Sn2": {"isomer_shift_mm_per_s": 2.6, "quadrupole_splitting_mm_per_s": 1.77, "Vzz_1e21_V_per_m2": -19.8, "asymmetry": 0.7, "Vzz_axis": "at 63° to its shortest bond (to O)"}}, "mean_isomer_shift_mm_per_s": 2.63}, "structure": {"cell": {"a": 4.979, "b": 5.519, "c": 11.438}, "sites": [["Sn", "4a", 0.148, 0.0026, 0.4841], ["Sn", "4a", 0.2106, 0.6855, 0.7511], ["O", "4a", 0.0111, 0.0465, 0.3088], ["O", "4a", 0.1931, 0.6537, 0.9376]], "relaxed_in": "r²SCAN", "starting_structure": "a calculated one from the Alexandria database"}, "ground_state": {"method": "r²SCAN", "program": "dft", "energy_above_hull_meV_per_atom": 111, "magnetic_order": "none"}, "notes_on_the_results": {"notes": ["By Löwdin's projections, Sn1's valence shell holds 1.57 s and 1.55 p electrons, of which the p orbital along the axis of Vzz holds 0.72 electrons, and the two across it 0.42 each on average; Sn2's valence shell holds 1.55 s and 1.61 p electrons, of which the p orbital along the axis of Vzz holds 0.68 electrons, and the two across it 0.46 each on average. These counts move charge from anions to cations, so they compare only between sites with like neighbours, and to about 0.03 electron. In our tests such counts followed large changes of a gradient, but not always those of about 10%. In a few test crystals an s electron was worth about +3.6 mm/s of shift, and a p electron −0.4.", "The remaining notes are on the crystal's structure and ground state.", "Another structure of this formula, a measured one (COD 1100021) in space group P4/nmm, lies 71 meV per atom below the crystal.", "At its size, the gap in r²SCAN is typically 20 to 40% too narrow, by our tests, and can be under half the real one."]}, "run_times": {"this_property": ["r²SCAN single point with electric field gradients (16 atoms, 144 k-points): 36 s on 4 vCPUs (AMD EPYC).", "r²SCAN single point (16 atoms, 144 k-points): 48 s on 4 vCPUs (AMD EPYC).", "Together these used 5.6 vCPU-minutes."]}}